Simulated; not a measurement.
{"material": "amorphous SiO₂/largely crystalline HfO₂ with an oxide layer of 75% Y and 25% P", "family": "dipole layers between amorphous silica and largely crystalline hafnia", "design": {"dopant": "P", "codopant": "Y", "share": 75}, "added_cations_1e14_per_cm2": {"P": 1.81, "Y": 5.44}, "method": "Learned potentials made this structure. NEP89 quenched the two films, and PET-MAD relaxed them, and then, with every mass set to 25 u, melted the middle of the stack at 5000 K, held it at 3200 K for 4.5 ps, cooled it to 1400 K in 9 ps and then to 100 K, and relaxed it. r²SCAN at 500 eV (PAW, Γ point, dipole correction) then relaxed it for up to 12 steps, towards 0.12 eV/Å. Atoms tagged 0 stayed where the potentials put them, and those tagged 2 moved as one body. The undoped stacks' and crystalline oxides' values were calculated beforehand in the DFT code, with the same PAW files. A threshold shift is the vacuum step of a blank, which is the same stack with a layer of HfO₂, less this stack's. In trials with P alone, no chain of bonds joined the silica to the hafnia in 3 of 16 cells. The shift of such a cell is that of two separate faces with the oxide between them, and not of a bonded gate stack.", "check_against_measurements": "This method missed its check: for six elements, differences between mean shifts were 0.32 V off, where 0.25 was allowed and predicting no change gives 0.44. That supports a large change's direction, and not its size. The other quantities are unchecked. No measured shift was compared for P. Measured with Y alone, in other stacks: −0.14 V for 0.1 nm of its oxide, and −0.22 V for 0.7 nm (Zheng et al., IEEE Transactions on Electron Devices, 2022).", "limits": "There is no silicon channel, gate metal or fixed charge, and the layer was put at the interface by hand. The potentials have no explicit long-range electrostatics. PET-MAD's energies favour large dipoles more than r²SCAN's do, so it probably exaggerates differences between layers. The slab's free faces can set its gap. The melt's height is fixed by an assumed volume for each oxide, which the added thickness mostly repeats.", "note": "This is one small glass. Its step scatters from glass to glass by 0.6 to 1.2 V, depending on the layer, so only the mean of many is a prediction. A state's shares are as the DFT code divides it among the atoms, and another division would give other shares.", "zero_of_the_shifts": "The blank only adds HfO₂ to HfO₂, which should shift nothing, yet its vacuum step lies 0.26 ± 0.05 V from that of the stack with no layer, for an unknown cause. So the zero of these shifts is unsure by about that much, and those from the blank were mostly more negative than the measured ones.", "threshold_shift_of_all_cells_V": {"mean": -0.339, "standard_error": 0.076, "cells": 128, "mean_from_the_stack_with_no_layer": -0.074}, "r2SCAN": {"vacuum_step_hafnia_less_silica_eV": -1.338, "slab_gap_eV": 4.002, "highest_filled_state_shares": {"Si": 0.0, "O": 0.92, "Hf": 0.05, "Y": 0.02, "P": 0.01}, "lowest_empty_state_shares": {"Si": 0.0, "O": 0.4, "Hf": 0.59, "Y": 0.01, "P": 0.0}, "threshold_shift_V": 0.487, "largest_force_left_eV_per_angstrom": 0.099, "dopants": {"P": {"effective_coordination_number": 3.96, "oxygen_bond_angstrom": 1.536, "share_of_its_oxygens_on_Si": 0.25, "share_of_its_oxygens_on_Hf": 0.5}, "Y": {"effective_coordination_number": 4.75, "oxygen_bond_angstrom": 2.234, "share_of_its_oxygens_on_Si": 0.3, "share_of_its_oxygens_on_Hf": 0.65}}, "Si_O_Si_bridges": 42, "oxygens_on_one_Si": 12, "O_O_bonds": 0}, "structure_from_the_learned_potentials": {"cell_angstrom": [10.5, 10.5, 30.0], "elements": "Si O Si O O O O O O Si O O O O Si Si O Si O Si O O O O Si O Si Si O O Si O O Si Si Si O O O Si O Si O O O Si Si Si Si O O O O O O O O O O O Si Si O O Si O O Si O O O O O O O Hf Hf O O Hf O O O Hf O O Hf O Hf O O Hf O Hf O O Hf Hf O O Hf O O Hf O O O O Hf Hf Hf O O O O O Hf O Hf O O O O O O O O Hf Hf O O O Hf Hf Hf O O O O O O Hf Hf O O Y O O O O P O O O Y Y O Y Y O O O P O O Y", "tags": "0001010000110101000111100111100111110110010100100001100100011101111000111121211111212121212121111122121121212222111221222221121112212212122212221111111111111111111111", "positions_angstrom": [[9.522, 5.212, 6.674], [1.116, 10.161, 7.885], [8.882, 2.516, 6.667], [10.428, 10.219, 12.588], [2.77, 6.05, 5.842], [7.709, 3.588, 13.35], [8.828, 3.955, 5.89], [6.67, 3.954, 9.24], [2.35, 8.626, 5.96], [1.227, 9.735, 6.295], [2.025, 1.65, 13.495], [9.58, 4.907, 14.9], [7.623, 1.512, 6.4], [4.25, 8.426, 10.225], [9.323, 7.994, 6.614], [3.395, 4.467, 9.431], [2.025, 3.406, 5.579], [4.542, 7.228, 9.125], [2.175, 1.933, 7.63], [3.467, 9.698, 10.905], [8.876, 1.101, 10.652], [0.622, 1.783, 9.682], [10.46, 2.59, 12.137], [5.944, 7.46, 8.306], [6.15, 8.318, 6.926], [4.538, 10.448, 11.906], [8.172, 5.061, 13.964], [9.938, 7.914, 9.719], [2.794, 0.248, 9.822], [8.635, 5.38, 8.042], [1.447, 2.0, 6.173], [6.732, 10.286, 10.72], [6.258, 2.547, 11.2], [3.37, 10.14, 18.081], [10.165, 6.275, 12.126], [9.911, 2.36, 10.627], [1.71, 0.561, 5.452], [4.239, 3.084, 9.65], [6.602, 9.25, 13.269], [3.375, 7.465, 6.41], [9.518, 6.581, 5.832], [6.441, 2.739, 12.784], [7.717, 8.217, 6.506], [4.406, 5.75, 9.728], [3.365, 7.484, 8.035], [2.111, 4.739, 6.555], [0.791, 9.034, 11.916], [8.258, 4.146, 9.017], [6.875, 0.624, 7.566], [3.033, 4.495, 7.851], [9.944, 7.774, 8.12], [6.515, 1.157, 13.193], [0.043, 7.798, 12.71], [5.924, 9.937, 7.018], [8.842, 2.826, 8.265], [8.694, 8.8, 10.277], [4.935, 7.755, 5.955], [0.576, 4.932, 7.054], [10.242, 9.147, 5.926], [0.678, 8.79, 10.303], [8.174, 10.3, 10.017], [5.774, 2.7, 9.66], [5.98, 1.523, 8.559], [9.962, 6.5, 10.505], [6.133, 10.342, 12.193], [9.141, 3.811, 10.37], [8.672, 6.008, 12.747], [1.67, 0.915, 8.782], [10.326, 1.927, 6.295], [8.086, 10.448, 8.412], [0.741, 5.282, 12.668], [2.39, 9.2, 12.041], [9.734, 0.211, 15.148], [5.1, 3.406, 13.424], [1.367, 4.691, 24.544], [6.808, 9.856, 17.756], [8.372, 6.136, 23.014], [9.447, 6.74, 18.448], [3.443, 3.866, 18.358], [10.05, 7.235, 20.365], [6.81, 7.89, 18.505], [1.01, 0.984, 20.861], [6.615, 2.3, 22.538], [10.322, 2.766, 20.49], [1.361, 2.248, 24.481], [2.317, 6.696, 18.52], [3.116, 3.543, 24.12], [5.226, 3.291, 20.03], [6.617, 3.55, 24.124], [1.394, 6.428, 20.91], [4.87, 9.942, 24.54], [3.424, 2.337, 20.212], [10.114, 7.543, 22.523], [9.915, 10.378, 19.86], [8.217, 3.368, 20.342], [8.718, 8.786, 20.604], [5.45, 3.574, 17.968], [0.229, 1.359, 13.742], [6.62, 10.27, 22.727], [8.373, 9.948, 24.538], [6.647, 1.724, 20.361], [3.12, 5.014, 22.728], [0.621, 8.742, 19.555], [6.738, 8.203, 20.44], [10.117, 10.269, 22.716], [10.104, 1.708, 18.825], [3.115, 2.293, 22.532], [0.811, 4.789, 16.778], [4.87, 0.885, 23.018], [10.12, 8.797, 24.106], [1.368, 0.882, 23.005], [10.109, 2.297, 22.526], [10.328, 4.612, 19.493], [6.693, 5.093, 18.086], [3.273, 1.17, 18.637], [8.368, 2.255, 24.49], [4.87, 6.133, 23.017], [6.701, 1.98, 18.348], [3.122, 8.796, 24.11], [6.63, 7.548, 22.532], [3.124, 7.542, 22.528], [3.122, 10.266, 22.72], [4.864, 4.694, 24.548], [1.775, 3.525, 20.332], [4.813, 1.038, 21.0], [1.37, 7.5, 24.476], [2.25, 4.393, 10.503], [1.74, 4.817, 18.658], [8.352, 4.944, 19.218], [8.38, 7.504, 24.488], [6.619, 5.021, 22.734], [4.927, 6.948, 20.71], [8.368, 0.889, 23.012], [1.369, 6.128, 23.01], [3.092, 7.544, 20.293], [4.863, 2.251, 24.494], [8.202, 6.253, 20.791], [4.875, 7.501, 24.486], [8.369, 4.698, 24.545], [10.119, 5.015, 22.724], [6.502, 10.1, 19.794], [6.625, 8.798, 24.116], [10.116, 3.544, 24.116], [1.371, 9.942, 24.531], [2.122, 9.637, 17.19], [0.614, 8.119, 17.349], [5.165, 3.777, 15.969], [9.626, 7.747, 15.819], [10.462, 2.714, 15.537], [7.08, 0.722, 16.168], [4.317, 3.181, 14.829], [8.538, 0.974, 20.931], [4.27, 1.683, 15.06], [8.978, 3.903, 17.131], [8.776, 8.97, 14.32], [8.992, 1.448, 16.872], [8.896, 10.046, 18.069], [2.076, 3.69, 12.518], [5.505, 10.383, 15.065], [3.535, 9.192, 19.418], [3.05, 3.949, 14.577], [4.781, 10.001, 17.214], [10.117, 4.108, 16.104], [6.991, 8.718, 15.962], [7.148, 5.784, 14.906], [7.738, 6.853, 16.703]]}, "structure_after_r2SCAN": {"cell_angstrom": [10.5, 10.5, 30.0], "elements": "Si O Si O O O O O O Si O O O O Si Si O Si O Si O O O O Si O Si Si O O Si O O Si Si Si O O O Si O Si O O O Si Si Si Si O O O O O O O O O O O Si Si O O Si O O Si O O O O O O O Hf Hf O O Hf O O O Hf O O Hf O Hf O O Hf O Hf O O Hf Hf O O Hf O O Hf O O O O Hf Hf Hf O O O O O Hf O Hf O O O O O O O O Hf Hf O O O Hf Hf Hf O O O O O O Hf Hf O O Y O O O O P O O O Y Y O Y Y O O O P O O Y", "tags": "0001010000110101000111100111100111110110010100100001100100011101111000111121211111212121212121111122121121212222111221222221121112212212122212221111111111111111111111", "positions_angstrom": [[9.522, 5.212, 6.674], [1.116, 10.161, 7.885], [8.882, 2.516, 6.667], [10.458, 10.153, 12.295], [2.77, 6.05, 5.842], [7.725, 3.401, 13.182], [8.828, 3.955, 5.89], [6.67, 3.954, 9.24], [2.35, 8.626, 5.96], [1.227, 9.735, 6.295], [1.867, 1.47, 13.464], [9.384, 4.619, 14.906], [7.623, 1.512, 6.4], [4.263, 8.427, 10.213], [9.323, 7.994, 6.614], [3.373, 4.471, 9.436], [2.025, 3.406, 5.579], [4.542, 7.228, 9.125], [2.175, 1.933, 7.63], [3.449, 9.672, 10.894], [8.778, 1.109, 10.634], [0.586, 1.75, 9.677], [10.366, 2.508, 12.13], [5.944, 7.46, 8.306], [6.15, 8.318, 6.926], [4.52, 10.451, 11.864], [8.078, 4.858, 13.863], [9.975, 7.828, 9.718], [2.767, 0.237, 9.836], [8.635, 5.38, 8.042], [1.447, 2.0, 6.173], [6.728, 10.107, 10.672], [6.22, 2.405, 11.137], [3.03, 9.567, 17.893], [10.131, 6.197, 12.138], [9.856, 2.324, 10.605], [1.71, 0.561, 5.452], [4.226, 3.095, 9.632], [6.387, 9.012, 13.172], [3.375, 7.465, 6.41], [9.518, 6.581, 5.832], [6.449, 2.529, 12.71], [7.717, 8.217, 6.506], [4.383, 5.754, 9.734], [3.365, 7.484, 8.035], [2.111, 4.739, 6.555], [0.834, 8.897, 11.86], [8.258, 4.146, 9.017], [6.875, 0.624, 7.566], [3.033, 4.495, 7.851], [9.944, 7.774, 8.12], [6.617, 0.955, 13.103], [0.083, 7.698, 12.696], [5.924, 9.937, 7.018], [8.842, 2.826, 8.265], [8.816, 8.811, 10.278], [4.935, 7.755, 5.955], [0.576, 4.932, 7.054], [10.242, 9.147, 5.926], [0.823, 8.538, 10.262], [8.18, 10.257, 10.006], [5.754, 2.702, 9.63], [5.98, 1.523, 8.559], [9.872, 6.422, 10.52], [6.102, 10.199, 12.129], [9.134, 3.799, 10.364], [8.64, 5.944, 12.792], [1.67, 0.915, 8.782], [10.326, 1.927, 6.295], [8.086, 10.448, 8.412], [0.666, 5.163, 12.689], [2.428, 9.107, 12.049], [9.528, -0.118, 14.952], [5.115, 3.148, 13.392], [1.022, 4.025, 24.376], [6.464, 9.355, 17.607], [8.027, 5.47, 22.846], [9.11, 6.119, 18.322], [3.059, 3.286, 18.337], [9.697, 6.638, 20.199], [6.456, 7.371, 18.358], [0.67, 0.321, 20.698], [6.27, 1.634, 22.37], [9.95, 2.128, 20.349], [1.015, 1.582, 24.313], [2.12, 6.123, 18.393], [2.77, 2.877, 23.952], [4.861, 2.664, 19.956], [6.272, 2.884, 23.957], [1.082, 5.734, 20.666], [4.525, 9.276, 24.373], [3.039, 1.684, 20.085], [9.768, 6.877, 22.355], [9.586, 9.765, 19.649], [7.841, 2.734, 20.178], [8.393, 8.184, 20.431], [5.066, 3.041, 17.927], [0.074, 1.124, 13.626], [6.275, 9.604, 22.559], [8.028, 9.282, 24.37], [6.294, 1.111, 20.205], [2.775, 4.348, 22.561], [0.295, 8.112, 19.355], [6.397, 7.629, 20.285], [9.771, 9.603, 22.549], [9.823, 1.127, 18.652], [2.77, 1.627, 22.365], [0.496, 4.42, 16.82], [4.525, 0.219, 22.85], [9.775, 8.131, 23.939], [1.022, 0.216, 22.838], [9.763, 1.631, 22.359], [9.969, 3.975, 19.402], [6.309, 4.553, 18.05], [2.854, 0.58, 18.462], [8.023, 1.589, 24.322], [4.525, 5.467, 22.849], [6.282, 1.388, 18.18], [2.776, 8.13, 23.943], [6.285, 6.882, 22.364], [2.778, 6.876, 22.36], [2.777, 9.6, 22.552], [4.519, 4.028, 24.381], [1.406, 2.882, 20.317], [4.448, 0.388, 20.836], [1.024, 6.834, 24.308], [2.214, 4.364, 10.492], [1.41, 4.296, 18.771], [8.003, 4.327, 19.083], [8.034, 6.838, 24.321], [6.274, 4.355, 22.567], [4.592, 6.382, 20.526], [8.023, 0.223, 22.844], [1.024, 5.462, 22.842], [2.779, 7.007, 20.125], [4.518, 1.585, 24.326], [7.87, 5.64, 20.649], [4.53, 6.835, 24.319], [8.024, 4.032, 24.377], [9.773, 4.349, 22.556], [6.168, 9.529, 19.657], [6.28, 8.132, 23.949], [9.77, 2.878, 23.948], [1.026, 9.276, 24.363], [1.818, 8.98, 17.005], [0.442, 7.348, 17.166], [4.996, 3.383, 15.931], [9.283, 7.324, 15.792], [10.227, 2.375, 15.477], [6.843, 0.163, 15.956], [4.234, 2.872, 14.703], [8.226, 0.357, 20.752], [4.145, 1.365, 14.855], [8.646, 3.459, 17.018], [8.372, 8.654, 14.424], [8.721, 0.966, 16.701], [8.503, 9.562, 17.91], [1.942, 3.525, 12.465], [5.155, 9.957, 14.911], [3.262, 8.624, 19.22], [3.009, 3.7, 14.439], [4.438, 9.54, 17.012], [9.848, 3.732, 16.078], [6.621, 8.202, 15.849], [6.912, 5.452, 14.722], [7.407, 6.342, 16.619]]}, "run_times": ["melt and quench of 2 cells with the learned potential PET-MAD, 64 runs (166 atoms): 2,109 to 5,119 s each on 4 vCPUs (AMD EPYC, Intel Xeon).", "r²SCAN relaxation, 128 runs (166 atoms): 110 to 1,414 s each on 16 vCPUs (AMD EPYC, Intel Xeon).", "HSE06 single point, 4 runs (166 atoms): 738 to 1,141 s each on 16 vCPUs (Intel Xeon)."]}